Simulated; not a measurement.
{"material": "amorphous Ti₈₆Ta₁₄ oxide", "nominal_atomic_percent": {"O": 67.43, "Ta": 4.56, "Ti": 28.01}, "how_its_cells_were_made": "The learned potential PET-MAD-S 1.6 cooled 6 melts of about 99 atoms (starting temperature 2800 to 3400 K) at 61 to 75 K/ps, with its pressure corrected to DFT's, to 45% of their starting temperature, and then to 300 K in a few ps. VASP, in r²SCAN+rVV10 without spin, then relaxed each glass's atoms and volume at 0 K. Springs kept the hot anions from pairing. So fast a quench leaves more disorder than a real glass has, and the composition may really crystallise or unmix.", "cell": "Number 4 of 6. One cell's values scatter about the glass's.", "atoms_in_the_cell": {"O": 66, "Ta": 4, "Ti": 28}, "structure": {"method": "A learned potential's quench, last relaxed in r²SCAN+rVV10 by our DFT code.", "cubic_cell_side_angstrom": 10.339, "positions_angstrom": {"O": [[7.83, 2.03, 4.91], [5.55, 5.24, 1.56], [1.68, 8.51, 2.02], [1.24, 4.86, 4.19], [8.51, 2.97, 8.23], [6.51, 8.78, 0.46], [0.32, 1.59, 6.15], [2.81, 9.0, 10.09], [6.83, 9.79, 3.73], [3.47, 3.63, 6.01], [1.21, 9.83, 4.89], [8.62, 8.28, 8.75], [7.91, 4.45, 2.85], [10.21, 2.81, 2.8], [2.06, 2.29, 4.45], [0.42, 7.99, 6.79], [5.86, 1.63, 2.87], [2.63, 7.14, 4.98], [6.38, 6.82, 3.51], [6.89, 6.0, 8.47], [0.89, 0.49, 1.86], [2.42, 1.32, 0.04], [9.9, 3.7, 5.55], [5.73, 2.1, 6.65], [7.31, 4.39, 6.22], [5.23, 5.71, 5.42], [8.81, 0.53, 7.15], [1.63, 5.12, 6.86], [3.91, 2.6, 8.69], [4.81, 3.06, 1.02], [5.06, 8.15, 5.65], [5.86, 3.88, 3.98], [3.02, 0.73, 6.68], [3.15, 0.27, 2.99], [3.26, 4.87, 9.79], [6.57, 9.93, 6.74], [8.86, 5.84, 4.52], [10.16, 5.49, 2.18], [9.05, 8.91, 2.03], [3.67, 6.4, 7.5], [2.37, 3.5, 1.75], [0.26, 7.53, 3.98], [7.59, 3.91, 0.4], [6.47, 1.67, 9.65], [3.52, 5.87, 3.03], [0.98, 0.03, 8.19], [2.01, 6.05, 1.25], [5.37, 8.09, 8.29], [9.37, 6.0, 7.13], [1.55, 7.0, 8.77], [4.75, 8.38, 2.8], [10.13, 2.74, 0.12], [4.58, 0.3, 4.9], [4.57, 0.12, 0.98], [8.84, 8.97, 5.35], [10.27, 7.78, 0.13], [9.49, 0.48, 3.7], [9.35, 5.47, 9.51], [1.71, 2.9, 7.78], [7.88, 1.95, 1.73], [4.37, 0.18, 8.7], [7.77, 6.78, 1.04], [7.32, 7.1, 6.02], [5.16, 4.55, 7.61], [4.45, 7.27, 0.39], [8.74, 0.24, 10.2]], "Ta": [[3.27, 4.35, 8.01], [5.91, 7.14, 1.6], [8.31, 2.09, 10.12], [0.15, 9.31, 3.11]], "Ti": [[4.41, 7.08, 4.29], [1.6, 6.29, 3.19], [9.78, 4.32, 3.65], [2.07, 6.84, 6.77], [6.39, 3.38, 2.12], [8.12, 4.86, 7.89], [8.46, 8.79, 0.19], [2.35, 1.22, 8.4], [2.64, 0.64, 4.8], [1.37, 3.28, 5.83], [8.85, 2.22, 6.42], [5.05, 0.02, 3.04], [5.0, 0.52, 6.82], [8.77, 5.28, 0.94], [2.6, 10.17, 1.22], [9.34, 7.25, 5.61], [7.05, 5.37, 4.49], [4.83, 8.89, 9.76], [7.85, 1.05, 3.42], [3.57, 4.78, 1.29], [9.97, 7.08, 8.64], [0.98, 2.35, 1.44], [5.64, 6.57, 7.22], [1.74, 7.51, 0.22], [5.26, 3.7, 5.86], [0.02, 10.12, 6.63], [4.75, 1.71, 10.1], [6.85, 8.84, 5.41]]}}, "density": {"method": "The volume that VASP's r²SCAN+rVV10 gave after the learned potential's quench.", "known_error": "It was 4% from the measured density (root mean square) in 45 oxide glasses and dense films.", "g_per_cm3": 4.69}, "thermal_conductivity": {"method": "Calculated by the harmonic theory of Allen and Feldman, in r²SCAN+rVV10 without spin, by our plane-wave PAW DFT code. That relaxed the cell's atoms again at its volume, to 0.003 eV/Å, and found its force constants by perturbation theory, at 500 eV and Γ. They were interpolated to 4×4×4 wavevectors, with the long-ranged forces of the Born charges. A mode's diffusivity sums its couplings to the others by the heat flux, and we gave that sum's delta function a Gaussian's standard deviation of 1.3 meV, which is four spacings of the lower half of the modes. The modes have Bose–Einstein statistics, and the structure is frozen at every temperature. Anharmonicity, the long free paths of sound waves, any electrons' heat and a film's interfaces are left out.", "known_error": "It usually reads low, and it failed its check on films. For about 55 bulk oxide glasses at room temperature, it gave a median 0.8 of the measured value, and 0.65 to 1.1 for eight in ten. About a quarter of those were measured as diffusivities, which we multiplied by our own heat capacities. For 19 oxide and nitride films the median was 0.8 too, but that range was 0.5 to 1.6, and it predicted the changes between one laboratory's films no better than assuming none. In–Zn and In–Ga–Zn oxides read 0.45 to 0.75, and no oxide of Hf or Zr could be checked. Other temperatures are nearly unchecked, and the cold values can be much lower still, as Si₃N₄'s was at 100 K.", "at_300_k_w_per_m_k": 1.13, "along_x_y_and_z_at_300_k_w_per_m_k": [1.1, 1.18, 1.1], "by_temperature_w_per_m_k": {"100 K": 0.485, "150 K": 0.726, "200 K": 0.904, "250 K": 1.03, "300 K": 1.13, "400 K": 1.24, "500 K": 1.31, "600 K": 1.35}}, "dielectric_response": {"method": "Perturbation theory in r²SCAN+rVV10 by our DFT code, on a shifted 2×2×2 mesh, with the ions' part from the harmonic modes at Γ. One soft mode can dominate that part in a cell.", "known_error": "These weren't themselves checked against measurements. In 356 oxide cells both constants were a median 2% above those of a method in VASP, whose static constant erred by about 25% against measured oxides. That one was 1.6 to 1.8 times too high for five of nine films with much La or Zr, and only 0.4 to 0.6 of the four highest measured constants, those of Nb₂O₅, SrTa₂O₆, LaLuO₃ and a bismuth borate.", "electronic_dielectric_constant": 5.61, "static_dielectric_constant": 27.6, "mean_born_charges_e": {"O": -2.63, "Ta": 6.78, "Ti": 5.23}}, "run_times": ["r²SCAN+rVV10 relaxation, perturbation theory with a field and Allen–Feldman sums in our DFT code (98 atoms): 413 s on 16 vCPUs (AMD EPYC)."]}